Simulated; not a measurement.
{"formula": "CsInNpSe3", "space_group": "P2_1/m", "property": "magnetic ground state among collinear orders", "method": {"name": "r²SCAN+rVV10", "program": "dft", "known_error": "On compounds of Ce, Yb and the actinides in our tests, it told rightly whether a magnet has a net moment or is an antiferromagnet in 29 of 41, and gave moments to 30 of 43 that have no magnetic order."}, "notes": ["The moments are spins alone, and a site's is that within a sphere whose radius is about 0.4 of its atom's shortest bond.", "A label such as Se1 counts that element's sites, in the structure's order.", "The values with spin–orbit coupling rest on a further run, with no atom moved and the spins started along c. All the others leave it out. A small change in an actinide's spin doesn't show that the coupling matters little.", "The polarisation is averaged over about 0.1 eV.", "A partly filled 5f shell has several states in r²SCAN, and a calculation can end in one that is up to 0.1 eV per atom above the lowest, with another gap and another ranking of the magnetic orders.", "The moments on neptunium are the spins alone, without the orbital moment, which opposes the spin and is usually as large or larger. The real moments on neptunium, and their order, may be quite different, or they may vanish.", "r²SCAN puts the filled 5f levels of neptunium too high and the empty ones too low, which can close a gap, and then makes its magnetic order and spin polarisation unreliable.", "r²SCAN+rVV10 can give a metal moments that are too large, or that the real one lacks, and can choose the wrong order."], "caution": "Some of these results are doubtful; see the notes after them.", "structure": {"cell": {"a": 9.139, "b": 4.101, "c": 11.538, "beta": 108.37}, "sites": [["Cs", "2e", 0.2394, 0.25, 0.2854], ["In", "2e", 0.1216, 0.25, 0.5708], ["Np", "2e", 0.6472, 0.25, 0.1527], ["Se", "2e", 0.1166, 0.25, 0.8019], ["Se", "2e", 0.5854, 0.25, 0.8922], ["Se", "2e", 0.6667, 0.25, 0.4099]], "relaxed_in": "r²SCAN+rVV10", "starting_structure": "a calculated one from the Alexandria database"}, "values": {"magnetic_order": "ferromagnetic", "kind_of_order_is_decided_in_this_method": false, "net_moment_μB_per_formula_unit": 3.62, "magnetisation_T": 0.21, "site_moments_μB": {"Np": 3.5, "Se1": -0.05, "Se2": -0.08, "Se3": -0.03}, "spin_polarisation_at_fermi_level_percent": 83, "with_spin_orbit": {"sizes_of_spin_moments_μB": {"Np": 3.34}, "net_spin_moment_μB_per_formula_unit": 3.5}, "without_it_on_the_same_k_points": {"sizes_of_spin_moments_μB": {"Np": 3.5}, "net_spin_moment_μB_per_formula_unit": 3.62}, "list_of_orders": [{"order": "spins opposed in none of the Np–Np pairs at 4.10 Å, none at 4.23 Å, all at 8.52 Å and none at 8.80 Å", "energy_meV_per_magnetic_atom": -4.4}, {"order": "spins opposed in none of the Np–Np pairs at 4.10 Å, none at 4.23 Å, none at 8.52 Å and all at 8.80 Å", "energy_meV_per_magnetic_atom": -2.0}, {"order": "parallel spins", "energy_meV_per_magnetic_atom": 0}, {"order": "spins opposed in none of the Np–Np pairs at 4.10 Å, none at 4.23 Å, all at 8.52 Å and all at 8.80 Å", "energy_meV_per_magnetic_atom": 2.3}, {"order": "spins opposed in all of the Np–Np pairs at 4.10 Å, half at 4.23 Å, half at 8.52 Å and half at 8.80 Å", "energy_meV_per_magnetic_atom": 49}]}, "ground_state": {"method": "r²SCAN+rVV10", "program": "dft", "energy_above_hull_meV_per_atom": 58}, "notes_on_the_results": {"notes": ["By their coarse meshes of k-points, the list's energies can be several meV off.", "The magnetic order is undecided, since the lowest states are too close to rank with confidence. The values are for one of them.", "This is the lowest state found from ten collinear starts. The list's distances and energies, per Np, are from rougher runs with fewer k-points, on the structure relaxed from parallel spins. The differences below zero are too small for those runs to tell, and the lowest had no final run. The list leaves out further states, from +3.4 up."]}}